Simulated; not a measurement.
{"step": "H in the O vacancy + H on a nearby anion → the vacancy + H₂, in a cell of charge +2", "site": "a vacancy of O", "place": "0.4 Å into the amorphous Al₂O₃ from interface 2, amorphous InGaZnO₄ over amorphous Al₂O₃", "stack": "amorphous Al₂O₃ on amorphous InGaZnO₄", "series": ["the reactions of one O vacancy (at O214, a vacancy of O) in a stack of amorphous Al₂O₃ on amorphous InGaZnO₄, by the reagent", "the step H in the O vacancy + H on a nearby anion → the vacancy + H₂, in a cell of charge +2, at the O vacancy of amorphous Al₂O₃ in a stack of amorphous Al₂O₃ on amorphous InGaZnO₄, by its depth at interface 2, amorphous InGaZnO₄ over amorphous Al₂O₃", "H in the O vacancy + H on a nearby anion → the vacancy + H₂, in a cell of charge +2, at the vacancy that O214 leaves in a stack of amorphous Al₂O₃ on amorphous InGa₃Zn₂O₈, and in stacks made from the same glass, by the channel's share of In among In and Ga"], "model": "The clean cell has 270 atoms and is 11.0 × 11.0 Å in the plane. It repeats 14 Å of amorphous InGaZnO₄ and 11 Å of amorphous Al₂O₃, with no vacuum. The periodic stack has 14 Å of amorphous InGaZnO₄ and 11 Å of amorphous Al₂O₃, with two abrupt interfaces and no hydrogen. Both glasses were melted and quenched together, with walls to keep their cations from mixing, on the learned potential NEP89, and then annealed on the learned potential PET-MAD, while a restraint kept the layers from polarising along the normal. This one was chosen from 8 that r²SCAN relaxed, by their energies, gaps, built-in fields and odd coordinations. r²SCAN aged it by keeping whichever of 630 local disturbances lowered it, and relaxed its atoms and its period at a fixed area. The disorder of so small a cell leaves a built-in field of about 0.4 V/nm in the amorphous InGaZnO₄, in r²SCAN. It is one model of many possible local structures.", "method": "Plane-wave PAW DFT in our DFT code, with waves that fade out about a cutoff of 510 eV and end at 561, the one k-point (¼, ¼, ¼) and 0.01 eV of Gaussian smearing. A model of springs sketched routes for this step, with its possible partners and the sides from which they meet. A learned potential followed those, and proposed 4 routes. The meta-GGA r²SCAN took a single point at each one's top, and relaxed the ends of each, with all atoms free in a fixed lattice. It ran a climbing-image nudged elastic band of five inner images on 1 of them. The screened hybrid HSE06 then relaxed that route's ends and band again. The values in the double range-separated hybrid HISS are single points on HSE06's structures. A charge's periodic images are removed by this study's own solution of Komsa and Pasquarello's model for layered dielectrics. A band edge is the bulk's in the same functional, lined up by the potential in its layer. Every functional's start, top and end were solved with a search for lower electronic states. This is one step at one site of one model, and another mechanism can be lower. The energies have no vibrations, tunnelling or temperature.", "known_errors": "Against 10 measured activation energies of H₂'s reaction with dangling bonds and of the H's loss, with zero-point terms, HSE06 was 0.35 eV off on average (16% of their size). That missed our marks, but beat predicting no change between like cases. The others' mean misses were: HISS 0.36 eV (17%), r²SCAN 0.39 eV (18%). At the Si and Ge of a channel, its barriers counted from H₂ in the gas were on average 0.33 eV too low (21%), and its energies to free an H atom 0.48 eV too high (18%). Some of the measured barriers count from H₂ dissolved in the oxide, which could move that first error by 0.1 eV (6%) either way. Those are all in Si, SiGe, SiC or SiO₂, and no other material's, passivant's or step's energy was checked. In 162 cases drawn at random, a wider search from another seed found a top over 0.1 eV lower in r²SCAN for 11, by up to 1.05 eV (65% of its barrier). In 124 cases, VASP's r²SCAN barrier on the same structures differed by 0.01 eV on average (0.9%).", "conventions": "The reaction energy is the end's less the start's. Each is this route's own local minimum, with the reactants or the products side by side, and their lowest form can lie well under it. Atoms keep their numbers in the clean stack, but for added ones and the site's own H, which follow those, and z runs across the layers. Each near atom is given in one periodic image, so a bond may cross the cell's edge. An IAO charge is an atom's charge in our DFT code's intrinsic atomic orbitals. This thin cell's gap is wider than the bulk's, so it can hold a carrier on atoms that it would leave in a thick layer.", "bonds_in_HSE06": {"broken": ["In28–H271", "Al142–O207", "Al177–H271", "Al187–O249", "O222–H272"], "formed": ["O97–Al187", "Al165–O222", "Al177–O207", "H271–H272"]}, "barrier_eV": {"HSE06": 1.62, "HISS": 1.66, "r²SCAN": 1.55}, "reaction_energy_eV": {"HSE06": 1.46, "HISS": 1.5, "r²SCAN": 1.47}, "agreement_of_the_functionals": {"spread_of_the_barrier": "0.11 eV, or 7% of HSE06's barrier", "all_give_the_reaction_energy_one_sign": true}, "paths": {"HSE06": {"distance_along_it_angstrom": [0.0, 1.18, 2.3, 3.38, 4.49, 6.09, 7.55], "uncorrected_energy_eV": [0.0, 0.62, 0.63, 0.9, 1.67, 1.5, 1.45], "lengths_angstrom": {"In26–H271": [2.64, 2.62, 2.37, 2.24, 2.37, 2.72, 2.78], "In28–H271": [2.0, 1.93, 1.83, 2.37, 2.61, 2.3, 2.6], "O97–Al187": [2.81, 2.72, 2.7, 2.74, 2.68, 2.63, 1.95], "Al142–O207": [1.83, 2.06, 2.82, 2.86, 2.79, 2.67, 2.61], "Al148–H271": [2.95, 2.96, 2.78, 1.89, 2.15, 2.77, 2.65], "Al165–O222": [3.14, 3.14, 3.16, 3.03, 2.95, 2.89, 2.01], "Al177–O207": [3.16, 2.28, 1.83, 1.81, 1.81, 1.84, 1.85], "Al177–H271": [1.65, 1.97, 2.63, 2.68, 2.6, 2.38, 2.34], "Al187–O249": [1.88, 1.91, 1.92, 1.93, 1.93, 1.92, 2.47], "O222–H272": [0.98, 0.99, 0.98, 0.97, 1.49, 2.48, 2.47], "H271–H272": [2.54, 2.52, 2.46, 1.86, 0.84, 0.77, 0.76]}}, "r²SCAN": {"distance_along_it_angstrom": [0.0, 1.07, 2.1, 2.98, 3.97, 5.39, 6.97], "uncorrected_energy_eV": [0.0, 0.5, 0.61, 0.83, 1.6, 1.45, 1.46], "lengths_angstrom": {"In26–H271": [2.6, 2.7, 2.37, 2.31, 2.36, 2.7, 2.72], "In28–H271": [1.99, 1.96, 1.84, 1.95, 2.51, 2.28, 2.56], "O97–Al187": [2.79, 2.71, 2.69, 2.73, 2.65, 2.59, 1.95], "Al142–O207": [1.84, 2.01, 2.76, 2.86, 2.81, 2.74, 2.63], "Al148–H271": [2.96, 2.9, 2.78, 2.35, 2.27, 2.66, 2.67], "Al165–O222": [3.15, 3.14, 3.16, 3.07, 2.97, 2.91, 2.03], "Al177–O207": [3.18, 2.46, 1.84, 1.81, 1.81, 1.84, 1.85], "Al177–H271": [1.65, 1.81, 2.59, 2.76, 2.59, 2.41, 2.39], "Al187–O249": [1.89, 1.91, 1.92, 1.92, 1.93, 1.94, 2.45], "O222–H272": [0.99, 0.99, 0.99, 0.97, 1.46, 2.48, 2.49], "H271–H272": [2.55, 2.5, 2.46, 1.9, 0.86, 0.77, 0.76]}}}, "hydrogen's_vibrations_in_r²SCAN": {"moving_atoms_with_all_others_held": ["H271", "H272"], "harmonic_modes_per_cm": {"start": [747, 774, 929, 1178, 1745, 3136], "top": [219, 553, 713, 1094, 1313, 2604], "end": [305, 409, 571, 618, 822, 4115]}, "note": "The top's unstable mode needs atoms that are held here, so it isn't among these, and the top's zero-point term keeps a mode too many.", "zero_point_energy_to_add_eV": {"barrier": {"H": -0.125, "D": -0.088}, "reverse_barrier": {"H": -0.021, "D": -0.015}, "reaction_energy": {"H": -0.103, "D": -0.073}}}, "rates": {"about": "Estimates as (kT/h) exp(−barrier/kT), with any zero-point term above, and with no entropy or tunnelling. They are for atoms that already lie as at that end, so the supply of a reactant isn't in them. A barrier under 0.15 eV has none, nor has a path with no top between its ends, or an end that is held or that lies over a dip. The isotope ratio is from the harmonic partition functions of the modes above. An error of 0.1 eV is a factor of 18 at 125 °C, and of 6 at 400 °C.", "forward at 125 °C": {"log10_per_second": {"HSE06": -6.0, "HISS": -6.5, "r²SCAN": -5.1}, "spread_in_decades": 1.4, "rate_over_that_with_D_for_every_moving_H": 2.2}, "forward at 400 °C": {"log10_per_second": {"HSE06": 2.0, "HISS": 1.7, "r²SCAN": 2.5}, "spread_in_decades": 0.8, "rate_over_that_with_D_for_every_moving_H": 1.5}}, "electrons_in_HSE06": {"gap of amorphous InGaZnO₄, eV": 2.62, "start": {"iao_charges": {"H271": -0.26, "H272": 0.39, "Al177": 1.28, "Al148": 1.24, "In28": 1.21, "In26": 1.2, "O222": -0.77}}, "top": {"iao_charges": {"H271": -0.14, "H272": 0.19, "Al177": 1.36, "Al148": 1.27, "In28": 1.25, "In26": 1.19, "O222": -0.89}}, "end": {"iao_charges": {"H271": 0.0, "H272": 0.09, "Al177": 1.35, "Al148": 1.24, "In28": 1.25, "In26": 1.22, "O222": -0.91}}}, "ends_in_HSE06": {"start": [{"atom": "H271", "bonds_angstrom": {"Al177": 1.647, "In28": 1.998}, "bond_angles_degrees": [134.3]}, {"atom": "H272", "bonds_angstrom": {"O222": 0.981}}, {"atom": "Al177", "bonds_angstrom": {"H271": 1.647, "O267": 1.744, "O222": 1.759, "O194": 1.764}, "bond_angles_degrees": [99.1, 99.7, 99.8, 114.1, 114.8, 126.8]}, {"atom": "Al148", "bonds_angstrom": {"O209": 1.77, "O197": 1.785, "O94": 1.9, "O80": 1.933, "O120": 2.112}}, {"atom": "In28", "bonds_angstrom": {"H271": 1.998, "O114": 2.037, "O76": 2.095, "O77": 2.101, "O94": 2.145}}, {"atom": "In26", "bonds_angstrom": {"O80": 2.089, "O93": 2.107, "O198": 2.139, "O69": 2.194, "O76": 2.41, "O87": 2.493}}, {"atom": "O222", "bonds_angstrom": {"H272": 0.981, "Al177": 1.759, "Al162": 1.926}, "bond_angles_degrees": [105.7, 114.2, 131.5]}], "end": [{"atom": "H271", "bonds_angstrom": {"H272": 0.759}}, {"atom": "H272", "bonds_angstrom": {"H271": 0.759}}, {"atom": "Al177", "bonds_angstrom": {"O222": 1.76, "O267": 1.79, "O207": 1.848, "O194": 1.886}, "bond_angles_degrees": [87.3, 88.5, 92.7, 96.3, 158.4, 166.9]}, {"atom": "Al148", "bonds_angstrom": {"O209": 1.774, "O197": 1.805, "O94": 1.922, "O80": 1.922, "O120": 2.041}}, {"atom": "In28", "bonds_angstrom": {"O114": 2.005, "O77": 2.056, "O76": 2.06, "O94": 2.117}, "bond_angles_degrees": [94.9, 100.2, 109.7, 110.7, 110.9, 127.3]}, {"atom": "In26", "bonds_angstrom": {"O80": 2.078, "O93": 2.105, "O198": 2.131, "O69": 2.151, "O87": 2.443}}, {"atom": "O222", "bonds_angstrom": {"Al177": 1.76, "Al162": 1.904, "Al165": 2.011}, "bond_angles_degrees": [89.7, 96.7, 127.1]}]}, "near_atoms_in_HSE06_angstrom": {"start": {"H272": [0.64, -0.74, -0.63], "H271": [-0.69, 0.93, 0.75], "O222": [-0.09, -0.57, -1.27], "Al177": [-1.18, 0.73, -0.81], "Al148": [1.99, 2.1, 0.36], "O69": [1.47, -1.86, 0.56], "In26": [0.65, -0.75, 2.27], "O197": [1.27, 2.04, -1.27], "O93": [-1.35, -1.36, 2.01], "O194": [-2.84, 0.22, -0.55], "Al170": [0.64, -3.1, -0.39], "O80": [1.91, 0.86, 1.85], "O94": [0.6, 2.95, 1.33], "Al162": [0.6, -1.11, -2.99], "O267": [-1.46, 2.22, -1.68], "O207": [0.5, 0.74, -3.49], "In28": [-1.2, 2.19, 2.22], "O97": [-1.17, -3.11, -0.49], "O123": [2.35, -0.57, -2.62], "O269": [1.03, -2.88, -2.06], "O76": [-0.81, 0.64, 3.58], "O209": [3.59, 1.38, 0.09], "Al142": [2.12, 1.29, -2.84], "O114": [-2.95, 2.57, 1.23], "Al165": [-1.83, -3.03, -2.18], "O212": [-0.98, -2.09, -3.37], "Zn49": [1.88, 2.61, 2.93], "O198": [1.51, -2.5, 3.15], "O244": [-3.41, -2.2, -2.26], "O87": [1.6, -0.21, 4.51], "Al155": [0.79, 4.75, 0.88], "O120": [2.49, 4.15, 0.32], "O109": [3.74, 2.8, 2.62], "O77": [-1.72, 3.64, 3.65], "O249": [-3.46, 4.15, -1.61], "Al187": [-2.17, 5.28, -0.82]}, "top, those over 0.1 Å from the start": {"H272": [0.0, 0.0, 0.0], "H271": [-0.05, 0.59, 0.59], "O222": [-0.23, -0.84, -1.21], "Al177": [-1.16, 0.54, -1.76], "Al148": [1.8, 1.65, 0.36], "O69": [1.6, -1.81, 0.67], "In26": [0.7, -0.81, 2.36], "O197": [1.29, 1.95, -1.34], "O194": [-2.76, 0.24, -0.79], "Al170": [0.58, -2.82, -0.38], "O80": [1.98, 0.82, 1.99], "O94": [0.64, 2.86, 1.19], "Al162": [0.5, -1.23, -2.9], "O207": [-0.23, 0.5, -3.31], "In28": [-1.13, 2.29, 2.26], "O97": [-1.22, -3.21, -0.51], "O123": [2.19, -0.43, -2.81], "O209": [3.51, 1.26, 0.07], "Al142": [2.36, 1.36, -2.72], "O114": [-2.81, 2.55, 1.17], "O212": [-1.01, -2.28, -3.42], "Zn49": [1.94, 2.74, 2.83], "O198": [1.5, -2.57, 3.24], "Al155": [0.82, 4.85, 0.78], "O120": [2.54, 4.48, 0.36], "O109": [3.82, 2.84, 2.58]}, "end, those over 0.1 Å from the start": {"H272": [-0.78, 0.26, 0.48], "H271": [-0.35, 0.87, 0.34], "O222": [-0.76, -1.19, -1.53], "Al177": [-1.23, 0.49, -1.79], "O69": [1.56, -1.93, 0.62], "In26": [0.78, -0.79, 2.27], "O93": [-1.24, -1.3, 1.99], "O194": [-2.81, 0.3, -0.77], "O94": [0.53, 2.86, 1.29], "Al162": [0.42, -1.33, -3.01], "O207": [-0.14, 0.51, -3.29], "In28": [-1.21, 2.28, 2.35], "O97": [-1.14, -3.49, -0.4], "O123": [2.13, -0.52, -2.77], "Al142": [2.28, 1.3, -2.71], "Al165": [-1.73, -2.83, -2.15], "O212": [-0.96, -2.44, -3.65], "O77": [-1.69, 3.72, 3.73], "O249": [-3.58, 4.22, -1.68], "Al187": [-1.89, 5.73, -0.7]}}, "run_times": ["r²SCAN relaxation in our DFT code (270 atoms): 71 s on 16 vCPUs (AMD EPYC).", "r²SCAN single point with a search for lower states in our DFT code, 4 runs (270 to 271 atoms): 135 to 269 s each on 16 vCPUs (AMD EPYC, Intel Xeon).", "sketches of the reaction's routes from a model of springs: 5 s on 2 vCPUs (AMD EPYC).", "searches for saddles and their ends with a learned potential, and not DFT (271 atoms): 41 s on one shared H100.", "r²SCAN single point in our DFT code, 4 runs (271 atoms): 46 to 77 s each on 16 vCPUs (AMD EPYC).", "r²SCAN relaxation of a reaction's end in our DFT code, 8 runs (271 atoms): 138 to 508 s each on 16 vCPUs (AMD EPYC).", "r²SCAN elastic band in our DFT code (271 atoms): 2,014 s on 16 vCPUs (AMD EPYC).", "HSE06 relaxation in our DFT code (270 atoms): 19 s on one H200.", "HSE06 single point with a search for lower states in our DFT code, 4 runs (270 to 271 atoms): 35 to 42 s each on one H200.", "HSE06 relaxation of a reaction's end in our DFT code, 2 runs (271 atoms): 18 to 31 s each on one H200.", "HSE06 elastic band in our DFT code (271 atoms): 152 s on one H200.", "HISS single point with a search for lower states in our DFT code, 3 runs (271 atoms): 51 to 69 s each on one H200.", "HISS single point with a search for lower states in our DFT code (270 atoms): 63 s on one H100.", "r²SCAN displacements of hydrogen in our DFT code, 3 runs (271 atoms): 278 to 473 s each on 16 vCPUs (AMD EPYC, Intel Xeon)."]}